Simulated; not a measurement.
{"formula": "Ti2RuAl", "space_group": "P4/mmm", "property": "Bader charges", "method": {"name": "r²SCAN, with Bader's analysis of the density", "program": "our DFT code", "known_error": "In our tests on over 100 crystals, our DFT code's and VASP's mean charges of an element differed by 0.01 e in the median, and by about 0.3 e at most, in perchlorates, where our DFT code's match a calculation with all the electrons."}, "notes": ["A Bader charge is not an oxidation state: in a salt it's usually smaller, and in an alloy it also counts how the atoms share the space.", "Our own script averages the atoms' charges, and gives any maximum of the density on a bond between two like atoms of a non-metal or metalloid to those atoms.", "Electrons between the atoms, as in an electride, count as an atom's unless the density has a maximum there."], "caution": "The crystal's structure or ground state is in some doubt; see the notes after the results.", "structure": {"cell": {"a": 3.14, "c": 6.144}, "sites": [["Ti", "2g", 0, 0, 0.2375], ["Ru", "1c", 0.5, 0.5, 0], ["Al", "1d", 0.5, 0.5, 0.5]], "relaxed_in": "r²SCAN", "starting_structure": "a calculated one from the Alexandria database"}, "values": {"mean_charges_e": {"Ti": 1.16, "Ru": -1.74, "Al": -0.59}, "mean_basin_volumes_Å3": {"Ti": 10.7, "Ru": 21.4, "Al": 17.7}}, "ground_state": {"method": "r²SCAN", "program": "our DFT code", "energy_above_hull_meV_per_atom": 92, "magnetic_order": "antiferromagnetic", "kind_of_order_is_decided_in_this_method": false}, "notes_on_the_results": {"notes": ["The remaining notes are on the crystal's structure and ground state.", "The magnetic order is undecided, since the lowest states are too close to rank with confidence. Only some starts reach its moments, and DFT often gives such a metal moments that the real one lacks, so this one's may not be real."]}, "run_times": {"this_property": ["Our DFT code, r²SCAN single point with Bader charges (8 atoms, 1,734 k-points, spin-polarised): 19 s on 16 vCPUs (AMD EPYC)."]}}